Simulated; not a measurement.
{"formula": "YAgAu2Zn2", "space_group": "P-3m1", "property": "plasma frequency and Fermi velocity", "method": {"name": "r²SCAN", "program": "The DFT code and BoltzTraP2 26.3.1", "known_error": "In our tests on 28 metals, its plasma frequencies missed the measured ones by 13% in the median and were mostly too high, most of all in the magnets Fe and FeSn, at 1.7 and 2.6 times the measured."}, "notes": ["BoltzTraP2 interpolated the bands from 572 irreducible k-points. The sums over the Fermi surface are at 300 K, without spin–orbit coupling. The plasma frequency is Drude's, unscreened. All electrons are taken to have one mean free path λ, which isn't calculated. Correlations that make electrons heavier are left out."], "structure": {"cell": {"a": 4.468, "c": 6.442}, "sites": [["Y", "1a", 0, 0, 0], ["Ag", "1b", 0, 0, 0.5], ["Au", "2d", "1/3", "2/3", 0.2611], ["Zn", "2d", "1/3", "2/3", 0.6895]], "relaxed_in": "r²SCAN", "starting_structure": "a calculated one from the Alexandria database"}, "values": {"plasma_frequency_eV": 5.8, "rms_fermi_velocity_1e5_m_per_s": 8.05, "resistivity_times_mean_free_path_1e-16_ohm_m2": 12.4, "lowest_plasma_frequency_eV": 5.04, "highest_plasma_frequency_eV": 6.14, "resistivity_times_mean_free_path_along_best_axis_1e-16_ohm_m2": 11.4, "resistivity_times_mean_free_path_along_worst_axis_1e-16_ohm_m2": 15.2}, "ground_state": {"method": "r²SCAN", "program": "dft", "energy_above_hull_meV_per_atom": 1, "magnetic_order": "none"}, "notes_on_the_results": {"notes": ["The plasma frequency is 6.14 eV in the ab plane and 5.04 along c, with a root mean square of 5.80. On their own k-mesh, these sums have 0.37 states per eV and atom at the Fermi level.", "The resistivity times λ is 11.4 × 10⁻¹⁶ Ω m² in the ab plane and 15.2 along c, with a harmonic mean of 12.4."]}, "run_times": {"this_property": ["r²SCAN single point with band energies, 2 runs (6 atoms, 450 k-points): 13 s (bands at 82 k-points) and 14 s (bands at 238 k-points) on 4 vCPUs (AMD EPYC).", "r²SCAN single point with band energies, 3 runs (6 atoms, 450 k-points): from 9 s (bands at 320 k-points) to 17 s (bands at 572 k-points) on 16 vCPUs (AMD EPYC), summing to 38 s.", "BoltzTraP2, band interpolation and Boltzmann transport, 3 runs (6 atoms, 6 bands): from 13 s (238 irreducible k-points) to 16 s (572 irreducible k-points) on 4 vCPUs (AMD EPYC), summing to 45 s.", "Together these used 15 vCPU-minutes."]}}